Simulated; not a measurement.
{"formula": "Ba3CaS4", "space_group": "P4/mmm", "property": "Bader charges", "method": {"name": "r²SCAN+rVV10, with Bader's analysis of the density", "program": "our DFT code", "known_error": "In our tests on over 100 crystals, our DFT code's and VASP's mean charges of an element differed by 0.01 e in the median, and by about 0.3 e at most, in perchlorates, where our DFT code's match a calculation with all the electrons."}, "notes": ["Sites are numbered by element in the order of the structure's list, and are given only where an element's atoms differ by 0.05 e or more.", "A Bader charge is not an oxidation state: in a salt it's usually smaller, and in an alloy it also counts how the atoms share the space.", "Our own script averages the atoms' charges, and gives any maximum of the density on a bond between two like atoms of a non-metal or metalloid to those atoms.", "The remaining notes are on the crystal's structure and ground state.", "The gap in r²SCAN+rVV10 is typically 20 to 30% too narrow, by our tests."], "values": {"mean_charges_e": {"Ba": 1.45, "Ca": 1.57, "S": -1.48}, "charges_of_unlike_sites_e": {"S1": -1.46, "S2": -1.52, "S3": -1.47}, "mean_basin_volumes_Å3": {"Ba": 26.9, "Ca": 15.5, "S": 37.0}}, "structure": {"cell": {"a": 4.431, "c": 12.433}, "sites": [["Ba", "1a", 0, 0, 0], ["Ba", "2h", 0.5, 0.5, 0.2573], ["Ca", "1b", 0, 0, 0.5], ["S", "1c", 0.5, 0.5, 0], ["S", "1d", 0.5, 0.5, 0.5], ["S", "2g", 0, 0, 0.2651]], "relaxed_in": "r²SCAN+rVV10", "starting_structure": "a calculated one from the Open Quantum Materials Database"}, "ground_state": {"method": "r²SCAN+rVV10", "program": "our DFT code", "energy_above_hull_meV_per_atom": 70, "magnetic_order": "none"}, "notes_on_the_results": {"notes": ["The remaining notes are on the crystal's structure and ground state.", "The crystal's relaxation began in space group Pmm2 with 8 atoms in the primitive cell, and ended within 0.03 Å of the higher symmetry of space group P4/mmm."]}, "run_times": {"this_property": ["Our DFT code, r²SCAN+rVV10 single point with Bader charges (8 atoms, 144 k-points): 28 s on 4 vCPUs (AMD EPYC)."]}}